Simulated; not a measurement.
{"formula": "SnSeS", "space_group": "P3m1", "property": "point defect", "of": {"defect": "Se vacancy"}, "method": {"name": "HSE06 supercell at one k-point, with the atoms held where r²SCAN+rVV10 left them after a search in PBEsol, and corrected for its size", "program": "VASP 6.6.1, with our DFT code for the band gap and the permittivities, and pydefect 0.10.1 for the correction", "known_error": "Seven anion vacancies' levels were 0.5 eV from measured ones on average."}, "notes": ["Charges from +2 to 0 were calculated, in a supercell of 54 atoms whose images lie 11.2 Å apart. There, at one mean-value k-point, away from Γ, VASP relaxed seven defect structures with PBEsol, and then, with r²SCAN+rVV10, the best at each charge that the defect held. A relaxation stops, often at its first step in the second functional, once it is predicted to gain under 4 meV more in the first or 8 meV in the second, and that gain is counted. One that runs out of steps may have up to 50 meV left. The size correction (after Kumagai and Oba) uses a static permittivity of 6.7 to 19.0 by axis.", "The remaining notes are on the crystal's structure and ground state.", "The gap in r²SCAN+rVV10 is typically 20 to 30% too narrow, by our tests.", "With spin–orbit coupling a gap in r²SCAN+rVV10 is usually too narrow, so it needn't be nearer the real one than the gap without."], "caution": "Some of these results are doubtful; see the notes after them.", "structure": {"cell": {"a": 3.744, "c": 6.097}, "sites": [["Sn", "1a", 0, 0, 0], ["Se", "1b", "1/3", "2/3", 0.2611], ["S", "1c", "2/3", "1/3", 0.7624]], "relaxed_in": "r²SCAN+rVV10", "starting_structure": "a calculated one from the Materials Project"}, "values": {"host_band_gap_eV": 1.62, "stable_charges": [2, 1, 0], "further_charges_may_be_stable": true, "transition_levels": [{"charges": "+2/+1", "above_valence_band_eV": 1.03, "below_conduction_band_eV": 0.59}, {"charges": "+1/0", "above_valence_band_eV": 1.06, "below_conduction_band_eV": 0.56}]}, "ground_state": {"method": "r²SCAN+rVV10", "program": "our DFT code", "energy_above_hull_meV_per_atom": 14, "magnetic_order": "none"}, "notes_on_the_results": {"notes": ["VASP then ran HSE06 on four of the defect's structures and on the perfect cell, with the atoms held. Those are the states that were stable in r²SCAN or might become so, and the hybrid hasn't tested any other charge. The valence-band top is the perfect cell's highest level, moved by r²SCAN's step from its k-point to the true top, and the gap of 1.6 eV is HSE06's by our DFT code. These values leave out spin–orbit coupling, which narrows the ground state's gap by 0.12 eV.", "As the Fermi level rises through the gap, the defect's charge goes from +2 to +1, then 0. (+2/+1) lies 1.03 eV above the valence-band top and 0.59 eV below the conduction-band bottom. (+1/0) lies 1.06 eV above the valence-band top and 0.56 eV below the conduction-band bottom. No negative state was found to be stable in the gap.", "Counting from the valence-band top, the study from r²SCAN+rVV10's energies, in the same gap, has (+2/+1) at 0.85 eV; (+1/0) unsettled at 1.06 eV. That study's energy at a charge of +1 isn't plain r²SCAN's, whose self-interaction tends to spread a carrier. The trapped electron's energy is taken from its orbital, as calculated in the same structure without that carrier. Not all of that study's levels are settled.", "At a charge of +2, its 3 nearest Sn (at first 2.68 Å away) move about 0.25 Å outwards. At a charge of +1, with one unpaired electron and 59% of the atoms' spin on one Sn and two S, its 3 nearest Sn (at first 2.68 Å away) move by up to 0.3 Å outwards. At a charge of 0, its 3 nearest Sn (at first 2.68 Å away) move by up to 0.3 Å outwards and 0.4 Å inwards.", "With self-interaction taken out, the study in r²SCAN traps an electron 0.77 eV from the conduction-band bottom, at a charge of +1. Methods can differ by half an eV or more on such a carrier, even on one structure.", "No run was made at a negative charge, since the search stops where PBEsol shows no level of the defect's own for more electrons, so such a state isn't ruled out.", "The charge +1 is stable by only 0.02 eV, which is within this method's error, so it may not be stable at all.", "The remaining notes are on the crystal's structure and ground state.", "Another structure of this formula, one from OQMD in space group Pmn2_1, lies 9 meV per atom below the crystal."]}, "run_times": {"this_property": ["Our DFT code, r²SCAN single point, 2 runs (3 atoms): 6 s (144 k-points) and 11 s (600 k-points) on 4 vCPUs (AMD EPYC).", "Our DFT code, r²SCAN single point with band energies, 3 runs (3 atoms, 144 k-points): from 6 s (bands at 35 k-points) to 8 s (bands at 127 k-points) on 4 vCPUs (AMD EPYC), summing to 20 s.", "Our DFT code, HSE06 single point with band energies (3 atoms, 243 k-points, bands at 5 k-points): 41 s on 16 vCPUs (Intel Xeon).", "Our DFT code, r²SCAN single point with band energies (3 atoms, 288 k-points, bands at 4 k-points): 4 s on 4 vCPUs (Intel Xeon).", "Our DFT code, r²SCAN DFPT Γ-point phonons, permittivity and Born charges with their ground state (3 atoms, 243 k-points, further k-points of its own for the field's response): 44 s on 4 vCPUs (Intel Xeon).", "pydefect, finite-size charge corrections, 12 runs: 2 to 5 s each on 4 vCPUs, summing to 34 s.", "Its runs, timed or not, include those on the perfect crystal, and the semilocal search for the defect's structures."]}}